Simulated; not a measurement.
{"formula": "Ba2SiTe5", "space_group": "Cm", "property": "orbital make-up of the electronic states", "method": {"name": "r²SCAN+rVV10, with Löwdin's projections of the states", "program": "our DFT code", "known_error": "In our tests on 61 crystals, our DFT code and VASP agreed within 0.05 eV on a centre and 1 point on a share nine times in ten, but another choice of orbitals often changes a share by 10 to 60% of itself, and typically moves a centre by 0.1 eV, or by 0.3 for an early metal's d and 0.7 for a metal's p."}, "notes": ["Our DFT code projects the states on free atoms' orbitals, made orthogonal by Löwdin's method, and our own script averages over energy, so counts and shares are approximate.", "A shell's centre is the mean energy of the middle 80% of its filled states, over all its element's atoms, and its marks are the means around their 10% and 90% points. Its count includes its share of the bonds, so a formally empty shell has one too.", "Energies are from the valence-band top, and states are counted down to −17 eV. A shell may have gaps between its marks, so its centre is a mean and needn't be a level. Weight in a distant band can pull a mark far out, and the centre too.", "The shares of the highest filled and the lowest empty state are means over any states that are degenerate with them. Those within 0.3 eV can differ, since a flatter band nearby can outweigh that state.", "The rest of the states lies in shells that aren't named, such as most elements' outer s, or in no orbital, as between the atoms. Most metals' empty p shells aren't projected on, so their neighbours' counts and shares take in part of that weight.", "The empty d shell of Ba is projected on for the shares, and not for the counts.", "The d shell of Ba is wide enough to take in part of the neighbours' states, so its weight in the filled states can be too high.", "These states are calculated without spin–orbit coupling, which would split Ba 5p and Te 5p."], "caution": "The crystal's structure or ground state is in some doubt; see the notes after the results.", "structure": {"cell": {"a": 9.238, "b": 11.226, "c": 6.722, "beta": 117.87}, "sites": [["Ba", "4b", 0, 0.2452, 0], ["Si", "2a", 0.4113, 0, 0.2884], ["Te", "2a", 0.2232, 0, 0.8744], ["Te", "2a", 0.7337, 0, 0.9772], ["Te", "2a", 0.7239, 0, 0.3816], ["Te", "4b", 0.3859, 0.1977, 0.4349]], "relaxed_in": "r²SCAN+rVV10", "starting_structure": "a calculated one from the Alexandria database"}, "values": {"filled_shells": {"Ba 5p": {"electrons_per_atom": 6.0, "centre_eV": -13.42, "lower_mark_eV": -13.6, "upper_mark_eV": -12.9}, "Si 3p": {"electrons_per_atom": 2.6, "centre_eV": null, "lower_mark_eV": null, "upper_mark_eV": -2.1}, "Te 5s": {"electrons_per_atom": 1.8, "centre_eV": -10.68, "lower_mark_eV": -12.6, "upper_mark_eV": -7.0}, "Te 5p": {"electrons_per_atom": 4.7, "centre_eV": -2.11, "lower_mark_eV": -4.7, "upper_mark_eV": -0.7}}, "shares_within_0.3_eV_of_the_valence_band_top_percent": {"Te 5p": 86, "Ba 5d": 6, "Si 3p": 3, "Te 5s": 1, "the rest": 4}, "shares_within_0.3_eV_of_the_conduction_band_bottom_percent": {"Te 5p": 79, "Ba 5d": 8, "Te 5s": 6, "Si 3p": 2, "the rest": 5}, "shares_of_the_highest_filled_state_percent": {"Te 5p": 87, "Ba 5d": 7, "Si 3p": 3, "Te 5s": 1, "the rest": 3}, "shares_of_the_lowest_empty_state_percent": {"Te 5p": 75, "Ba 5d": 9, "Te 5s": 8, "Si 3p": 2, "the rest": 6}}, "ground_state": {"method": "r²SCAN+rVV10", "program": "our DFT code", "energy_above_hull_meV_per_atom": 79, "magnetic_order": "none"}, "notes_on_the_results": {"notes": ["Part of Si 3p lies far down, among the s bands, which pull its lower mark down to −10.8 eV, and can pull its centre too, which comes out at −5.00 eV, so neither is given as a value.", "The highest energy at which Ba 5p holds most of the states is −13.22 eV, and the next band begins 0.55 eV above that.", "The remaining notes are on the crystal's structure and ground state.", "The crystal's relaxation moved far from the starting structure.", "The crystal lies 79 meV per atom above another structure of this formula, one built by analogy with a form of Ba₂SnTe₅, in space group Pnma.", "In r²SCAN+rVV10, a gap as narrow as this crystal's is often half the real one, or less."]}, "run_times": {"this_property": ["Our DFT code, r²SCAN+rVV10 single point with density of states, 2 runs (8 atoms, 5×5×5 k-mesh, 810-point k-mesh for the density of states): 61 to 68 s each on 16 vCPUs (AMD EPYC).", "Of these, the runs added for the analysis of the shells (methods run: r²SCAN+rVV10) used 16 vCPU-minutes.", "Of these, the runs added for the analysis of the band edges (methods run: r²SCAN+rVV10) used 18 vCPU-minutes.", "A calculation may also rest on runs that weren't added for it."]}}